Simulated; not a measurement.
{"series": "Scattering at NiAl(100), ending in Al, under a thin layer or a sheet", "what_changes": "the layer", "about": "These values are gathered from the members' own records, and the series may have further members that aren't given here. A pair of members is compared in the methods that have both. The methods disagree on it if two put it in opposite orders, each by more than any stated margin, and it's otherwise too close to tell if one is within that margin. Signs are counted likewise. A percentage is null where the mean size is within the margin. Agreement between methods doesn't show that they're right.", "quantities": [{"quantity": "drift_lost", "methods_and_checks": ["Plane-wave PAW DFT in the DFT code gave the probabilities with which the face reflects each Bloch state at the Fermi level of a half-infinite crystal into each other one. Boltzmann's equation then gave what that costs a current along the face, with the crystal's own band velocities and one mean free path for all states. Nothing is fitted. Structures were relaxed in r²SCAN (with rVV10 under a sheet), in cells about 1 nm wide, but for steps and ordered layers. A learned potential first relaxed any defects and roughness, and annealed or melted any cover that was laid at random, which may have ordered. All methods share those structures. Faces and their endings were chosen by their geometry, and not by their energies. drift_lost is 0 for a face that keeps every electron's velocity along it, and 1 for a diffuse one, and it passes 1 where electrons are turned back. One minus it is the specularity that gives a thick film the same resistivity under Fuchs' boundary condition on this crystal's own Fermi surface. That isn't the one that the free-electron formula would fit, nor the share that keeps its wavevector. The added resistivity times the thickness is for one such face on a film that is much thicker than the mean free path, and doesn't depend on that path. Both are means over the current's directions in the face, unless one is named. A point defect's cross-section is the rise in drift_lost over the flat bare face's, times the area for each defect. The atoms are frozen. Left out are roughness on scales beyond the cell, any conduction by surface states or by a covering layer itself, collisions while an electron lingers at the face, and a thin film's own quantised bands. This method missed its lab check. The main method differed from 14 measured rises in resistivity of thin single-crystal films, of 6 elemental metals, by a factor of 1.8 on average (all too low), with a guessed roughness or cover and the other face diffuse. In the one magnet it was over fourfold too low. It differed from 12 measured effects of covering or roughening a face by a factor of 2.0 on average, and on differences between one metal's covers did hardly better than predicting none. Nearly all of those measurements are from one laboratory. No compound has a firm check. Earlier calculations of scattering at faces missed too. For adsorbates in eight small cells, a cutoff of 570 eV, a thicker slab and a denser self-consistent mesh each moved drift_lost by at most 1.5%, four times the summed k-points by at most 3% (but one bare face's by 7%), and a deeper and finer relaxation by at most 6%. Cells 1.5 times as wide moved it by at most 3% for four rough faces and by +13% for an oxidised one, and raised four lone adsorbates' cross-sections by 0 to 23%. A smearing of 0.2 eV can itself change a face's reflections. Quantum wave packets, in tight-binding models fitted to DFT, were run on wide unrelaxed films 4 to 10 nm thick, with a lifetime of 15 fs. Their rise over the bulk's resistivity was the following multiple of this model's for the same finite film: 1.07 to 1.4 for rough Cu(111) and Cu(100), 1.4 to 1.6 for rough Rh(111), 1.6 to 2.4 for rough Mo(100), 0.8 to 0.9 for flat Cu(111), 1.2 to 1.3 for flat Rh(111), and 1.6 to 1.9 for flat Mo(100). On flat Cu(100) they gave a rise of 2 to 4%, where this model gives under 0.5%."], "members": [{"member": "flat and bare", "r²SCAN": 0.023, "PBEsol": 0.023}, {"member": "a thin quenched layer of Al2O3", "note": "Its two samples' drift_lost differs by 0.10.", "r²SCAN": 0.675, "PBEsol": 0.676, "LAK": 0.665}, {"member": "a thin quenched layer of Co"}, {"member": "a thin quenched layer of Ru"}, {"member": "a thin quenched layer of Si3N4", "r²SCAN": 0.805, "PBEsol": 0.796, "LAK": 0.799}, {"member": "a thin quenched layer of SiC", "note": "Its two samples' drift_lost differs by 0.07.", "r²SCAN": 0.717, "PBEsol": 0.716, "LAK": 0.711}, {"member": "a thin quenched layer of SiO2"}, {"member": "a thin quenched layer of SiO2 with about 4 more O atoms on each nm²"}, {"member": "a thin quenched layer of SiOCH"}, {"member": "a thin quenched layer of Ta", "note": "So thin a metal can crystallise as it cools, and its scattering then hangs on how its count of atoms fits the cell. Here each sample formed planes, of 16+16+2 atoms.", "r²SCAN": 0.759, "PBEsol": 0.754, "LAK": 0.746}, {"member": "a thin quenched layer of TaN", "note": "Sample 2 of the layer is at least partly crystalline: in its most ordered slice of 16 heavy atoms, the strongest Bragg peak off the normal is 0.93 of the way from that of random places to a lattice's. Its two samples' drift_lost differs by 0.16.", "r²SCAN": 0.769, "PBEsol": 0.768, "LAK": 0.756}]}]}